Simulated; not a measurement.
{"property": "capture of carriers at a defect's level", "host": "β-Ga₂O₃", "formula": "Ga2O3", "space_group": "C2/m", "defect": "C on a site of O next to an interstitial Li", "symbol": "C_O–Li_i", "level": "(+3/+2)", "lies_on": "site 1 of O's 3 kinds (3 Ga at a mean 1.91 Å in the crystal)", "method": "Every value is calculated by DFT, and not measured, in our plane-wave PAW DFT code. Each is under its method's name: the screened hybrid HSE06; DD-r²SCAN, which is r²SCAN with a share of 1/ε∞ = 0.265 of unscreened exact exchange; the middle-range hybrid HISS; or plain r²SCAN, whose gap is too narrow. The cell has 170 sites, on r²SCAN's lattice, with one mean-value k-point and smooth cutoffs centred on 510 eV (HSE06 and HISS) and 540 eV (DD-r²SCAN and r²SCAN). Each charge's start came from a search of many sites, shapes and spins in r²SCAN and HSE06, on an earlier build. HSE06 relaxed those starts. To find two states that a downhill path joins, one charge's structure is then given the other charge and relaxed. Each method relaxed both states at those spins, and followed each along the line through the minima, with closed shells kept unpolarised. Lower electronic states were searched for at both minima's structures, and not at the other points. The points take a looser SCF tolerance than the default, which moved a test's energy by under 0.2 meV. Where the carrier leaves its orbital on the defect, the difference of the two curves is extended as a straight line. Levels have Kumagai and Oba's correction (Phys. Rev. B 89, 195205), and count from that method's own band edges. The ions beyond the cell are added, as a second vibration that a point charge displaces, to the relaxation energies, Huang–Rhys factors, light, barriers and cross-sections. Cross-sections follow Alkauskas, Yan and Van de Walle (Phys. Rev. B 90, 075202), on each method's anharmonic curves. All take HSE06's electron–phonon coupling with the bands within 26 meV of the edge, uncorrected for the cell's charge, and a point charge's Sommerfeld factor at HSE06's harmonic mean mass. That analysis is by our own code. There is no spin–orbit coupling, dispersion term, vibrational entropy or narrowing of the gap by vibrations.", "lab_check": {"result": "This kind missed most of the marks that were set before it was compared with measurements. Only its levels passed. The figures are HSE06's, mostly for Si, Ge and GaN, and no gate oxide or silicon nitride was checked.", "levels": "Passed in HSE06 and DD-r²SCAN, and missed in the other two. 55 of 57 were found, and missed by 0.13 eV on average (10% of the gap), and by up to 0.67. DD-r²SCAN's missed by 0.13, HISS's by 0.18 and r²SCAN's by 0.28. Differences within a host missed by 0.14 eV, which is 90% of their mean size, though those over 0.2 eV had the right sign in 93% of pairs. The only three in oxides (Ga₂O₃ and ZnO) were all about 0.4 eV too shallow (34 to 71% of their depth). HSE06's gaps of GaN and AlN are 8% too narrow, and the other hybrids' 5 to 16% too wide. Oxides' gaps may be further off.", "relaxation_energies": "Missed. 20 were too large by 0.17 eV on average (53% of the measured mean), as an offset and not a factor, and the other hybrids' were larger still. In GaN about 0.07 eV of that comes from how the measured ones are defined. Changes within a host were good to 28%, and those over 0.1 eV had the right sign in 96% of pairs. Ten phonon energies were 37% too low, largely as they leave out the ions beyond the cell.", "light": "Missed. All 16 energies were too low, by 0.45 eV on average (17%; DD-r²SCAN's missed by 12% and HISS's by 11%) and by up to 1.3 in ZnO, though changes over 0.2 eV within a host all had the right sign. Ten widths in GaN were within 11% on average, but their order was unreliable.", "cross_sections": "Missed badly. 30 of 44 got a value. The 16 that release under three times their relaxation energy were off by a median factor of 10, and by up to 10⁵. The other 14 were off by a median factor of about 6,000, and by up to 10¹⁰ or more, nearly all too low, as were all 7 at attractive centres.", "barriers": "Missed. The cross-sections' own had a value for only 11, which missed by 0.02 eV on average, or as much as their size. Of the 16 classical barriers on the curves, 8 were under 0.1 eV, and the rest were 0.12 to 2.3 eV. So a high barrier or a small cross-section here doesn't show that the real capture is slow."}, "known_error": "A random sample, of 69 levels of 25 defects, was repeated in HSE06 in a cell about twice as large, at one k-point. In gaps over 2 eV the levels moved by 0.3% of the gap on average, the relaxation energies by 1.5% of their mean and the barriers by 5% of theirs. In narrower gaps those were 1.3%, 7% and 27%, the last mostly in a few cases. Cross-sections typically moved under twofold, but at worst by over 10⁵ (in Ge). By the later, fuller set of those repeats, about one in nine distances between the minima, and one in seven Huang–Rhys factors, moved by 10% or more. Searching 26 crossings in all coordinates changed their barriers by about 20% of their mean, and lowered 5 by over 0.1 eV. In a small cell, VASP's HSE06 repeated 172 sums of the two relaxation energies to 0.3% of their mean in the wider gaps, and to 0.5% in the narrower. In one more it ended in another electronic state, and was 55% higher. A barrier that rests on an extended curve is rough. Searching 61 defects again, with three times the random moves, found a lower state at 7 of their 183 stable charges (4%).", "definitions": "Q is the mass-weighted distance along the straight line from the higher charge's minimum (x = 0) to the lower's (x = 1). A charge's relaxation energy is its energy at the other's structure above its own minimum. Its phonon energy is from the cell's curvature along Q about that minimum, and its Huang–Rhys factor counts the phonons in its relaxation. A barrier on the curves is the least classical energy at which the two states meet, with the carrier at its band's edge. Tunnelling or a crossing off the line can make a real activation energy far lower, and a repulsive centre's field adds to it. Marcus's is (released − λ)²/4λ, for the mean relaxation energy λ, where the two are within twofold. A capture is inverted if it releases more than the final charge's relaxation energy. Light's energies are vertical ones, between the level and that band's edge. They're given where they lie in the gap and both charges keep the carrier on the defect, and don't show that it glows. A width is at half height, for a Gaussian. It takes one vibration along the line for all those in the cell, and so is narrower than they would give wherever soft and stiff ones both take part. A cross-section is for direct capture by many phonons alone, into one final structure, and is the coefficient over √(3kT/m), with the density-of-states mass. It leaves out capture through excited or hydrogen-like states, other vibrations, Auger capture and light, so a real one can be far larger. The carrier is taken to be in its band, though many oxides trap holes by themselves. A host's atom between the sites, with an empty site beside it, has sometimes just swung aside by about 1 Å, with its bonds whole. A small v is a vacancy.", "notes_with_values_in_HSE06_unless_they_name_another_method": ["In this host HSE06 traps a hole with no defect, about 0.24 eV from its band's edge. So a defect binds one only by as much as its level is deeper than that.", "Some of these results are doubtful; see the notes after them."], "band_gap_eV": {"HSE06": 4.21, "DD-r²SCAN": 5.54, "HISS": 5.39, "r²SCAN": 3.02}, "level_above_valence_band_eV": {"HSE06": 2.52, "DD-r²SCAN": 3.15, "HISS": 3.19, "r²SCAN": 1.56}, "distance_between_the_minima_u½Å": {"HSE06": 2.76, "DD-r²SCAN": 2.78, "HISS": 2.81, "r²SCAN": 2.7}, "longest_move_of_an_atom_Å": {"HSE06": 0.17, "DD-r²SCAN": 0.16, "HISS": 0.17, "r²SCAN": 0.17}, "part_of_each_relaxation_energy_from_ions_beyond_the_cell_eV": 0.3, "states": [{"charge": 3, "net_spin_μB": 0, "structure_in_HSE06": "One O lies between the sites, with 1 C at 1.27 Å and 2 Ga at 2.00 to 2.46 Å. One Li lies between the sites, with 3 O at 1.74 to 1.82 Å and 4 Ga at 2.33 to 2.59 Å. One C lies 0.97 Å from a 3-fold site of O, with 1 O at 1.27 Å and 2 Ga at 2.00 to 2.06 Å. A 3-fold site of O is empty, 1.01 Å from the O, 3.49 Å from the Li and 2.19 Å from the C.", "relaxation_energy_eV": {"HSE06": 1.35, "DD-r²SCAN": 1.44, "HISS": 1.47, "r²SCAN": 1.26}, "phonon_energy_meV": {"HSE06": 35, "DD-r²SCAN": 37, "HISS": 37, "r²SCAN": 35}, "Huang_Rhys_factor": {"HSE06": 34.0, "DD-r²SCAN": 35.0, "HISS": 36.0, "r²SCAN": 31.0}}, {"charge": 2, "net_spin_μB": 1, "structure_in_HSE06": "One Li lies between the sites, with 3 O at 1.74 to 1.82 Å and 3 Ga at 2.33 to 2.53 Å. One C lies 0.83 Å from a 3-fold site of O, with 1 O at 1.41 Å and 2 Ga at 1.93 to 2.00 Å. Those two atoms are 4.15 Å apart. Of the host's other atoms, these have drawn apart: O–Ga from 1.94 to 3.08 Å.", "relaxation_energy_eV": {"HSE06": 1.27, "DD-r²SCAN": 1.36, "HISS": 1.38, "r²SCAN": 1.19}, "phonon_energy_meV": {"HSE06": 33, "DD-r²SCAN": 34, "HISS": 34, "r²SCAN": 32}, "Huang_Rhys_factor": {"HSE06": 33.0, "DD-r²SCAN": 35.0, "HISS": 36.0, "r²SCAN": 31.0}}], "electron_capture": {"reaction": "C_O–Li_i(+3) + e⁻ → C_O–Li_i(+2)", "centre": "attractive", "energy_released_eV": {"HSE06": 1.68, "DD-r²SCAN": 2.39, "HISS": 2.21, "r²SCAN": 1.46}, "barrier_rests_on_an_extended_curve_in": "HSE06 and r²SCAN", "barrier_on_the_curves_eV": {"HSE06": 0.04, "r²SCAN": 0.02}, "Marcus's_barrier_eV": {"HSE06": 0.03, "DD-r²SCAN": 0.18, "HISS": 0.11, "r²SCAN": 0.01}, "emitted_light_eV": {"HSE06": 0.41, "DD-r²SCAN": 1.04, "HISS": 0.82, "r²SCAN": 0.27}, "its_width_at_0_K_eV": {"DD-r²SCAN": 0.56, "HISS": 0.57}, "absorbed_light_that_frees_the_carrier_eV": {"HSE06": 3.04, "DD-r²SCAN": 3.83, "HISS": 3.67, "r²SCAN": 2.72}, "direct_multiphonon_cross_section_at_300_K_cm²": {"HSE06": 4.1e-14, "DD-r²SCAN": 3.4e-16, "HISS": 3e-15, "r²SCAN": 6.8e-14}, "its_range_among_the_hybrids_in_decades": 2.1, "in_HSE06": {"coupling_eV_per_u½Å": 0.023, "coupling_taken_at": "C_O–Li_i(+2)", "Sommerfeld_factor_at_300_K": 23.0, "coefficient_at_300_K_cm³_per_s": 9.2e-07, "cross_section_cm²": {"150 K": 6.5e-14, "450 K": 3.2e-14}, "its_activation_energy_near_300_K_eV": -0.02}}, "hole_capture": {"reaction": "C_O–Li_i(+2) + h⁺ → C_O–Li_i(+3)", "centre": "repulsive", "energy_released_eV": {"HSE06": 2.52, "DD-r²SCAN": 3.15, "HISS": 3.19, "r²SCAN": 1.56}, "barrier_on_the_curves_eV": {"r²SCAN": 0.02}, "Marcus's_barrier_eV": {"HSE06": 0.28, "DD-r²SCAN": 0.55, "HISS": 0.54, "r²SCAN": 0.02}, "emitted_light_eV": {"HSE06": 1.17, "DD-r²SCAN": 1.71, "HISS": 1.72, "r²SCAN": 0.3}, "its_width_at_0_K_eV": {"HSE06": 0.57, "DD-r²SCAN": 0.59, "HISS": 0.59}, "absorbed_light_that_frees_the_carrier_eV": {"HSE06": 3.79, "DD-r²SCAN": 4.51, "HISS": 4.57, "r²SCAN": 2.75}, "doubts_on_the_cross_section": "A point charge overstates the repulsion of so heavy or weakly screened a carrier.", "direct_multiphonon_cross_section_at_300_K_cm²": {"HSE06": "under 1e-24", "DD-r²SCAN": "under 1e-24", "HISS": "under 1e-24", "r²SCAN": 2.3e-24}, "in_HSE06": {"coupling_eV_per_u½Å": 0.0065, "coupling_taken_at": "C_O–Li_i(+3)", "Sommerfeld_factor_at_300_K": 2.8e-09}}, "agreement_between_methods": {"the_level_lies": {"in the gap's upper half": "HSE06, DD-r²SCAN, HISS and r²SCAN"}, "the_lower_barrier_on_the_curves_is": {"the electron's": "HSE06, DD-r²SCAN and HISS", "neither, within 0.05 eV or both too high": "r²SCAN"}, "the_electron's_capture_is": {"inverted": "HSE06, DD-r²SCAN, HISS and r²SCAN"}, "the_hole's_capture_is": {"inverted": "HSE06, DD-r²SCAN, HISS and r²SCAN"}, "range_of_λ_among_the_hybrids_as_percent_of_its_mean": 8}, "atoms_in_HSE06": {"orbital_that_takes_the_carrier": "By Löwdin's projections at x = 0.5 and one k-point, which can make like atoms differ, it has 57% on C1 (mostly p) and 17% on O1 (mostly p), and 2% on the half of the atoms that is furthest from the defect.", "bonds_and_near_distances_that_change_most_Å_from_+3_to_+2": ["Ga4–O1 2.465 → 2.214", "O6–Ga9 2.266 → 2.120", "O1–C1 1.269 → 1.405", "Ga1–O1 1.995 → 1.906", "Ga2–C1 1.998 → 1.930", "O7–Ga4 1.922 → 1.989"], "columns": "atom | place at x = 0, in Å from the defect's middle | move to x = 1, in Å | moments at x = 0 and 1, in μB | Bader charges likewise", "nearest_atoms": ["O1 | -0.35 0.95 -0.05 | -0.06 0.05 0.07 | 0.00 0.15 | -1.26 -1.25", "Li1 | 0.46 -2.66 -0.18 | -0.01 -0.04 -0.01 | 0.00 0.00 | 0.87 0.87", "C1 | 0.85 1.27 -0.32 | 0.03 0.16 -0.04 | 0.00 0.54 | 0.20 -0.36", "O2 | -1.13 -2.58 0.51 | 0.00 -0.01 0.00 | 0.00 0.00 | -1.39 -1.39", "O3 | 1.49 -1.23 -0.64 | -0.01 -0.04 -0.02 | 0.00 0.02 | -1.37 -1.38", "O4 | 1.48 -4.10 -0.64 | 0.01 -0.02 0.00 | 0.00 0.00 | -1.38 -1.38", "Ga1 | -1.52 0.48 -1.59 | 0.04 0.03 0.12 | 0.00 0.01 | 1.98 1.98", "Ga2 | 1.89 1.95 1.25 | 0.01 0.01 -0.06 | 0.00 0.05 | 1.80 1.78", "Ga3 | 1.77 0.36 -1.92 | -0.05 0.01 0.09 | 0.00 0.04 | 1.92 1.89", "Ga4 | -1.36 2.12 1.87 | 0.08 -0.03 -0.12 | 0.00 0.00 | 2.03 2.04", "Ga5 | -1.41 -1.24 1.92 | 0.02 0.01 -0.02 | 0.00 0.00 | 2.02 2.02", "Ga6 | 1.94 -2.64 -1.99 | 0.01 0.00 0.00 | 0.00 0.00 | 2.03 2.03", "O5 | -0.12 -2.62 -2.45 | -0.01 -0.01 0.00 | 0.00 0.00 | -1.36 -1.36", "Ga7 | -1.63 -2.60 -1.33 | -0.01 0.01 0.00 | 0.00 0.00 | 1.96 1.95", "Ga8 | 1.83 3.62 -2.08 | -0.06 -0.07 0.09 | 0.00 0.06 | 2.01 1.99", "O6 | -0.06 3.38 -2.46 | -0.05 0.08 -0.07 | 0.00 0.03 | -1.34 -1.34", "O7 | -1.51 3.53 3.17 | 0.01 -0.02 -0.04 | 0.00 0.00 | -1.35 -1.35", "Ga9 | 0.04 5.02 -4.01 | -0.01 -0.03 0.03 | 0.00 0.00 | 2.05 2.05"]}, "curves_in_HSE06": {"columns": "x | Q in u½Å | the cell's energy in eV above its own minimum, of C_O–Li_i(+3) | of C_O–Li_i(+2). Brackets mark a point that the curve leaves out, as one charge's electrons are changing their state there or before it, and a dash one that wasn't obtained.", "points": ["-1.44 | -3.97 | 2.606 | –", "-1.07 | -2.95 | 1.409 | –", "-0.71 | -1.97 | 0.610 | –", "-0.36 | -0.98 | 0.148 | (1.616)", "0.00 | 0.00 | 0.000 | 0.973", "0.25 | 0.69 | 0.070 | 0.550", "0.50 | 1.38 | 0.275 | 0.245", "0.75 | 2.07 | 0.606 | 0.061", "1.00 | 2.76 | 1.057 | 0.000", "1.38 | 3.81 | 1.952 | 0.141", "1.78 | 4.91 | 3.151 | 0.605", "2.18 | 6.01 | 4.563 | 1.412", "2.58 | 7.13 | (6.129) | 2.622"]}, "host_crystal": {"primitive_cell_Å": ["0.0000 3.0398 0.0000", "-1.3888 0.0000 5.6410", "6.1283 -1.5199 0.0022"], "supercell_matrix": [[-2, -2, -1], [-4, 1, 0], [1, -1, -2]], "nearest_image_Å": 12.6, "means_over_directions_in_r²SCAN": {"optical_permittivity": 3.78, "static_permittivity": 11.0, "mean_longitudinal_optical_phonon_meV": 80}, "masses_of_one_band_and_valley_in_HSE06": {"electron": {"density_of_states": 0.27, "harmonic_mean": 0.27}, "hole": {"density_of_states": 3.7, "harmonic_mean": 3.6}}}, "notes_on_the_results": {"notes_with_values_in_HSE06_unless_they_name_another_method": ["The search for starts, in HSE06 or r²SCAN, met a state well under its own lowest C_O–Li_i(+3), at this charge or another, in which the host had rearranged further or another defect had formed. That state wasn't taken as a start.", "This C_O–Li_i(+2) lies 0.32 eV above the lowest that was found at that charge, which lies on site 3 of O's 3 kinds (3 Ga at a mean 1.87 Å in the crystal). The level between the two charges' lowest states, which needs a change of site, is at 2.21 eV from the valence band's edge.", "C_O–Li_i(+2) is never the lowest charge (a negative U), by at least 0.27 eV: +3 and +1 are equal at 1.94 eV from the valence band's edge, though their lowest states and its own aren't all on one kind of site.", "In the search for starts this pair at +3 and +2 lay above its separated parts at every Fermi level, so there it isn't bound, and would last only while they can't move."]}, "run_times": ["HSE06 relaxation and search for lower electronic states in our DFT code, 4 runs (171 atoms): 24 to 29 s each on one H100.", "HSE06 in our DFT code: both charges' relaxations, the points of both curves, and the searches for lower electronic states (171 atoms): 183 s on one H100.", "HSE06 relaxation of the perfect supercell, and band edges in the primitive cell, in our DFT code (170 atoms): 19 s on one H200.", "HSE06 electron–phonon couplings with the band edges in our DFT code (171 atoms): 209 s on one H100.", "DD-r²SCAN in our DFT code: both charges' relaxations, the points of both curves, and the searches for lower electronic states (171 atoms): 268 s on one H100.", "DD-r²SCAN relaxation of the perfect supercell, and band edges in the primitive cell, in our DFT code (170 atoms): 17 s on one H200.", "HISS in our DFT code: both charges' relaxations, the points of both curves, and the searches for lower electronic states (171 atoms): 249 s on one H100.", "HISS relaxation of the perfect supercell, and band edges in the primitive cell, in our DFT code (170 atoms): 51 s on one H200.", "r²SCAN in our DFT code: both charges' relaxations, the points of both curves, and the searches for lower electronic states (171 atoms): 1,230 s on 32 vCPUs (AMD EPYC 9755).", "r²SCAN relaxation of the perfect supercell, and band edges in the primitive cell, in our DFT code (170 atoms): 20 s on 32 vCPUs (AMD EPYC)."]}